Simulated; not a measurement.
{"step": "SiHCl* → SiH* + Cl*", "face": "HfSi(210)", "about": "Part of a network of reactions for the thermal atomic layer deposition of HfSi on itself. The slab was cut from the crystal at rev-vdW-DF2's lattice (a = 6.878, b = 3.778, c = 5.234 Å), and is 6.0 Å thick, with its lowest 42% of atoms held and Si outermost. In rev-vdW-DF2 it had the lowest surface energy of 39 endings of 9 low-index faces that aren't polar, each in its smallest cell, at chemical potentials midway between those of the film's equilibria with its two neighbouring solids. In rev-vdW-DF2's tests of this slab with Cl, CO and an adatom, a finer k-mesh than the energies' moved an energy of adsorption by up to 0.004 eV (0.2%), a wider cell (where the site was the same) by 0.009 eV (0.5%), and more held layers by 0.07 eV (4.1%), where the percentages are of those energies' mean size.", "method": "Plane-wave PAW DFT in our DFT code. rev-vdW-DF2 made the structures and vibrations, from starts that learned potentials proposed, and r²SCAN+rVV10, optB88-vdW and RPBE are single points on those structures. optB88-vdW is close kin to rev-vdW-DF2, so their agreement shows little, and RPBE has no dispersion, so it binds large fragments too weakly. A star marks what is adsorbed. Each fragment is alone in its cell on a clean face, where a film that grows is crowded and rough. Energies are electronic, with no zero-point energy unless they say so. The slab is Hf24Si24, with its lowest 20 atoms held, in a cell of 1.07 nm² by 22.5 Å, with a dipole correction. Its k-mesh is 2×2 shifted for structures and 3×3 for energies, which are extrapolated from a Gaussian smearing of 0.2 eV. Each energy had a search for lower electronic states. rev-vdW-DF2's also tested for a magnet, and the other methods have spin only where it found one. Wavenumbers are with the slab held still, so by the reduced mass the stretch of a bond to one of its atoms is too low, by up to about half where that atom is much the lighter. Reactants and products are each at their lowest found, and apart, from runs that aren't among those timed here. Atoms count as bonded within 1.22 times the sum of their covalent radii plus 0.1 Å, and hollows of different stacking aren't told apart.", "search": "The learned potential PET-MAD began 18 scans and 40 guesses with the bonds half made, and refined the lowest, which it also tried at 24 other places. Another learned potential climbed from 32 copies of the lowest tops. DFT tried 3 of the lowest paths, and a lower one may exist. Moves between sites and conformers are taken to be faster than the step. One calculator jumped between all these structures, which is the likely cause of any warning on its trajectory's energy.", "known_errors": ["Against 15 barriers of small molecules on Ru, Rh, Ir and NiAl, derived from measurements (three are those of functionals that match molecular beams, one of them RPBE), the mean absolute error was 0.41 eV (46% of the mean size) in rev-vdW-DF2, 0.50 (55%) in r²SCAN+rVV10, 0.35 (39%) in optB88-vdW and 0.16 (18%) in RPBE. On average rev-vdW-DF2 put the 7 from the gas 0.56 eV (77%) too low, the 5 splittings on the surface 0.29 eV (31%) too low and the 3 recombinations 0.28 eV (22%) too high. In rev-vdW-DF2, 29 differences between them of over 0.2 eV (0.87 on average) were 58% off, and 86% had the right sign. So rev-vdW-DF2 missed our pass mark (0.2 eV and 25%, with differences under 50% off and 85% right in sign). RPBE met it. Trends between faces are barely tested. No measured case had a halogen, a precursor or a large ligand, or was on Mo or a silicide.", "A random 162 steps were searched again on PET-MAD alone, about three times as hard and from another seed. In rev-vdW-DF2 its top was over 0.1 eV lower (about 14% of a typical barrier) in 24, and that much higher in 11. Only 10 of the lower ones were converged saddles that lead to the products, and those were at most 0.5 eV lower.", "As a test of the program alone, VASP made r²SCAN+rVV10 single points on the same structures for 1099 steps of smaller fragments without spin. Its barriers differed from our DFT code's by a mean 0.004 eV (0.6% of their mean size), and by at most 0.03."], "outcome": "The top is a saddle that was converged on DFT's forces, with a negative curvature along its mode. DFT relaxations from its two sides gave the structures before and after it. Those could stop at 0.05 eV/Å, so either may be a shelf and no true minimum.", "top_above_the_reactants_eV": {"rev-vdW-DF2": 0.04, "r²SCAN+rVV10": 0.13, "optB88-vdW": 0.07, "RPBE": 0.16, "range": "0.12 eV, of values near zero (0.09 eV without RPBE)"}, "reaction_energy_eV": {"rev-vdW-DF2": -0.16, "r²SCAN+rVV10": -0.12, "optB88-vdW": -0.21, "RPBE": -0.19, "range": "0.09 eV, 53% of their mean size (0.09 eV without RPBE)", "signs": "agree"}, "rates": {"about": "By transition-state theory, at kT/h over the highest in free energy of the top and the two sides, with no tunnelling, diffusion or count of equivalent paths. Where two fragments meet, a constant is per site, and is to be multiplied by both coverages. The adsorbate's atoms vibrate harmonically on a rigid slab, with imaginary modes and those under 50 cm⁻¹ raised to that, which understates the entropy of what is loosely bound.", "°C": [200, 300, 400], "forward": {"rev-vdW-DF2_zero_point_change_to_the_top_eV": -0.01, "rev-vdW-DF2_prefactor_over_the_top_at_300_°C_per_s": "4.1e+12", "log10_rate_constant_per_s": {"rev-vdW-DF2": [12.3, 12.3, 12.4], "r²SCAN+rVV10": [11.3, 11.5, 11.7], "optB88-vdW": [12.0, 12.1, 12.2], "RPBE": [11.1, 11.4, 11.5], "range": [1.2, 0.9, 0.9], "range_without_RPBE": [1.0, 0.8, 0.7]}}, "backward": {"rev-vdW-DF2_zero_point_change_to_the_top_eV": 0.0, "rev-vdW-DF2_prefactor_over_the_top_at_300_°C_per_s": "2.3e+12", "log10_rate_constant_per_s": {"rev-vdW-DF2": [10.2, 10.6, 10.9], "r²SCAN+rVV10": [9.7, 10.2, 10.5], "optB88-vdW": [9.5, 10.0, 10.3], "RPBE": [8.7, 9.4, 9.8], "range": [1.5, 1.2, 1.1], "range_without_RPBE": [0.7, 0.6, 0.6]}}}, "in_rev-vdW-DF2": {"apart": {"SiHCl*": "Si to 2 Hf and 1 Si; Cl to 1 Hf", "Cl*": "Cl to 1 Hf", "SiH*": "Si to 2 Hf and 1 Si; H to 1 Hf"}, "along_the_path": {"before": {"eV_against_the_top_on_the_structures_mesh": -0.02, "parting_Si1–Cl3_Å": 2.4, "bonded": "Si to 2 Hf and 1 Si; H to 1 Hf; Cl to 1 Hf"}, "top": {"eV_against_the_top_on_the_structures_mesh": 0.0, "parting_Si1–Cl3_Å": 2.74, "bonded": "Si to 2 Hf and 1 Si; H to 1 Hf; Cl to 1 Hf"}, "after": {"eV_against_the_top_on_the_structures_mesh": -0.11, "parting_Si1–Cl3_Å": 3.96, "bonded": "Si to 2 Hf and 1 Si; H to 1 Hf; Cl to 1 Hf"}}, "at_the_top": {"bonds_to_the_slab_Å": {"Si1–Hf(s)": [2.68, 2.73], "Si1–Si(s)": [2.72], "H2–Hf(s)": [2.08], "Cl3–Hf(s)": [2.47]}, "own_bonds_Å": {"Si1–H2": 1.57}, "bader_charge_e": -0.83, "bader_charges_e": {"Si1": 0.46, "H2": -0.65, "Cl3": -0.63}, "work_function_eV": {"clean": 4.4, "with_it": 4.76}, "d_band_centre_of_the_bonded_atoms_when_clean_eV": 1.4, "largest_move_of_a_slab_atom_Å": 0.26, "wavenumbers_cm-1": "50i 81 92 207 231 253 554 986 1680", "structure_Å": "Si1 0.00 0.00 1.36; H2 1.56 -0.18 1.22; Cl3 0.30 -2.61 2.14; Si(s) -0.86 -1.32 -0.86; Hf(s) 1.60 -0.04 -0.86; Hf(s) -1.48 1.37 -0.41; Hf(s) 0.87 -3.25 -0.18"}}, "run_times": ["a search for a fragment's poses with the learned potential PET-MAD (51 atoms): 113 s on 16 vCPUs (Intel Xeon).", "a search for a step's saddles with the learned potential PET-MAD (51 atoms): 580 s on 16 vCPUs (Intel Xeon).", "rev-vdW-DF2 search for a saddle and its ends in our DFT code, with the learned potential PET-MAD choosing the steps, 2 runs (51 atoms): 216 to 503 s each on 16 vCPUs (AMD EPYC, Intel Xeon).", "rev-vdW-DF2 relaxation of a slab in our DFT code (48 atoms): 69 s on 16 vCPUs (Intel Xeon).", "rev-vdW-DF2 single point on a slab in our DFT code, with a search for lower electronic states, 3 runs (48 to 51 atoms): 25 to 248 s each on 16 vCPUs (AMD EPYC, Intel Xeon).", "r²SCAN+rVV10 single point on a slab in our DFT code, with a search for lower electronic states, 2 runs (48 to 51 atoms): 90 to 131 s each on 16 vCPUs (AMD EPYC, Intel Xeon).", "optB88-vdW single point on a slab in our DFT code, with a search for lower electronic states, 2 runs (48 to 51 atoms): 26 to 50 s each on 16 vCPUs (AMD EPYC).", "RPBE single point on a slab in our DFT code, with a search for lower electronic states, 2 runs (48 to 51 atoms): 24 to 38 s each on 16 vCPUs (AMD EPYC).", "searches for saddles and their ends with a learned potential, and not DFT (51 atoms): 20 s on one shared H100.", "rev-vdW-DF2 force constants of an adsorbate by finite differences in our DFT code (51 atoms): 243 s on 16 vCPUs (AMD EPYC)."]}